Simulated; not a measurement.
{"formula": "Y2Ni2Pt5Ga", "space_group": "P4/mbm", "property": "Bader charges", "method": {"name": "r²SCAN, with Bader's analysis of the density", "program": "our DFT code", "known_error": "In our tests on over 100 crystals, our DFT code's and VASP's mean charges of an element differed by 0.01 e in the median, and by about 0.3 e at most, in perchlorates, where our DFT code's match a calculation with all the electrons."}, "notes": ["A Bader charge is not an oxidation state: in a salt it's usually smaller, and in an alloy it also counts how the atoms share the space.", "Our own script averages the atoms' charges, and gives any maximum of the density on a bond between two like atoms of a non-metal or metalloid to those atoms.", "Electrons between the atoms, as in an electride, count as an atom's unless the density has a maximum there.", "The values leave out spin–orbit coupling."], "caution": "The crystal's structure or ground state is in some doubt; see the notes after the results.", "structure": {"cell": {"a": 9.182, "c": 3.869}, "sites": [["Y", "4g", 0.1741, 0.6741, 0], ["Ni", "4g", 0.3759, 0.8759, 0], ["Pt", "2c", 0, 0.5, 0.5], ["Pt", "8j", 0.0686, 0.2054, 0.5], ["Ga", "2a", 0, 0, 0]], "relaxed_in": "r²SCAN", "starting_structure": "a calculated one from the Alexandria database"}, "values": {"mean_charges_e": {"Y": 1.81, "Ni": -0.03, "Pt": -0.83, "Ga": 0.58}, "mean_basin_volumes_Å3": {"Y": 13.4, "Ni": 11.1, "Pt": 20.1, "Ga": 13.5}}, "ground_state": {"method": "r²SCAN", "program": "our DFT code", "energy_above_hull_meV_per_atom": 30, "magnetic_order": "ferromagnetic"}, "notes_on_the_results": {"notes": ["The remaining notes are on the crystal's structure and ground state.", "DFT often gives a metal weak moments that the real one lacks, so this one's may not be real."]}, "run_times": {"this_property": ["Our DFT code, r²SCAN single point with Bader charges (20 atoms, 256 k-points, spin-polarised): 51 s on 16 vCPUs (AMD EPYC)."]}}